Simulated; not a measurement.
{"formula": "MnTi2Te6", "space_group": "C2/m", "property": "relaxed structure and formation energy", "method": {"name": "r²SCAN+rVV10", "program": "dft", "known_error": "On layered crystals in our tests, it missed measured formation enthalpies by 0.08 eV per atom and volumes by 1.9% on average. Its competing phases and elements may have used any of our builds. Put on one zero, their energies agreed within 0.13 meV per atom in nine of ten, but about one magnetic run in fifty ended in another state."}, "notes": ["A learned potential took the relaxation's first steps, and DFT finished it. No distortion of lower symmetry was looked for, except any that an order of spins or orbitals brings, so the crystal may be unstable against one.", "The values with spin–orbit coupling rest on a further run, with no atom moved and the spins started along c. All the others leave it out.", "The hull is built from a list of measured and predicted phases of these elements, in the same method. Most of those were relaxed by a learned potential and then loosely by DFT, which in a few left the potential's cell as it was.", "In our tests the cohesive energies of 22 transition metals missed by 0.4 eV per atom on average, and a compound carries its elements' errors in proportion.", "The states at the Fermi level are averaged over about 0.1 eV.", "A label such as Te1 counts that element's sites, in the structure's order.", "The formation energy is relative to antiferromagnetic δ-Mn (lower in r²SCAN+rVV10 than its usual form), ω-Ti (lower in r²SCAN+rVV10 than its usual form) and trigonal Te.", "Our list of phases has no other structure of this formula, so none was compared.", "r²SCAN+rVV10 can give a metal moments that are too large, or that the real one lacks, and can choose the wrong order."], "structure": {"cell": {"a": 14.449, "b": 3.832, "c": 9.23, "beta": 107.03}, "sites": [["Mn", "2a", 0, 0, 0], ["Ti", "4i", 0.329, 0, 0.6628], ["Te", "4i", 0.0279, 0, 0.3038], ["Te", "4i", 0.3119, 0, 0.3571], ["Te", "4i", 0.3607, 0, 0.9711]], "relaxed_in": "r²SCAN+rVV10", "before_relaxation": {"source": "a calculated one from the Alexandria database", "space_group": "C2/m", "cell": {"a": 15.552, "b": 3.762, "c": 9.64, "beta": 113.53}, "sites": [["Mn", "2a", 0, 0, 0], ["Ti", "4i", 0.3315, 0, 0.6646], ["Te", "4i", 0.0291, 0, 0.2958], ["Te", "4i", 0.306, 0, 0.3629], ["Te", "4i", 0.3701, 0, 0.9704]]}}, "values": {"formation_energy_eV_per_atom": -0.673, "energy_above_hull_meV_per_atom": 18, "cohesive_energy_eV_per_atom": 3.82, "band_gap_eV": 0.0, "states_at_fermi_level_per_eV_per_atom": 0.34, "unenhanced_sommerfeld_coefficient_mJ_per_K2_per_mol_of_atoms": 0.8, "density_g_per_cm3": 6.23, "volume_Å3_per_atom": 27.15, "magnetic_order": "ferromagnetic", "kind_of_order_is_decided_in_this_method": true, "net_moment_μB_per_formula_unit": 3.47, "formation_energy_with_spin_orbit_eV_per_atom": -0.673, "band_gap_with_spin_orbit_eV": 0.0, "states_at_fermi_level_with_spin_orbit_per_eV_per_atom": 0.35, "dimensions_of_bonding": 2, "is_polar": false, "nearest_neighbours_Å": {"Mn–Te": 2.71, "Ti–Te": 2.75}, "neighbours": {"Mn": "6 Te (2 at 2.71 and 4 at 2.74 Å) [MnTe₆ octahedron]", "Ti": "6 Te (1 at 2.75, 3 at 2.76 and 2 at 2.77 Å) [TiTe₆ octahedron, angles 87 to 95°]", "Te1": "1 Mn at 2.71 Å and 2 Ti at 2.77 Å", "Te2": "3 Ti at 2.76 Å", "Te3": "2 Mn at 2.74 Å and 1 Ti at 2.75 Å"}, "shortest_distances_of_other_pairs_Å": {"Ti–Ti": 3.73, "Mn–Mn": 3.83, "Mn–Ti": 3.87}, "lowest_mixture_of_other_formulas": [{"formula": "TiTe2", "space_group": "P-3m1", "share_of_atoms": 0.667, "formation_energy_eV_per_atom": -0.831}, {"formula": "MnTe2", "space_group": "P-3m1", "share_of_atoms": 0.333, "formation_energy_eV_per_atom": -0.41, "structure_is_by_analogy": true}], "energy_above_that_mixture_meV_per_atom": 18}, "notes_on_the_results": {"notes": ["Through its 6 Te, Mn shares edges with 2 Mn and 4 Ti. Through its 6 Te, Ti shares edges with 2 Mn and 4 Ti.", "The strongest bonds, judged by their lengths, form layers, and the shortest contact between those is Te–Te at 3.81 Å.", "The MnTe₂ in the mixture lies 5 meV per atom below a measured form, which is in space group Pa-3 (COD 1011352)."]}, "run_times": {"relaxation_and_ground_state": ["The learned potential PET-OMat, first guess at the structure, which DFT may not use (9 atoms): 17 s on 4 vCPUs (AMD EPYC).", "r²SCAN+rVV10 single point (9 atoms, 36 k-points, spin-polarised): 15 s on 4 vCPUs (AMD EPYC).", "r²SCAN+rVV10 single point, 17 runs (spin-polarised, light settings): from 7 s (18 atoms, 60 k-points) to 76 s (36 atoms, 48 k-points) on 16 vCPUs (AMD EPYC), summing to 4.5 min.", "r²SCAN+rVV10 relaxation, 5 runs (spin-polarised): from 28 s (9 atoms, 180 k-points, 6 steps) to 75 s (18 atoms, 216 k-points, 5 steps) on 16 vCPUs (AMD EPYC), summing to 3.6 min.", "r²SCAN+rVV10 single point with band energies (9 atoms, 432 k-points, bands at 282 k-points, spin-polarised): 24 s on 16 vCPUs (AMD EPYC).", "r²SCAN+rVV10 single point with density of states (9 atoms, 96 k-points, 768-point k-mesh for the density of states, spin-polarised): 25 s on 16 vCPUs (AMD EPYC).", "r²SCAN+rVV10+SOC single point with density of states (9 atoms, 96 k-points, 768-point k-mesh for the density of states): 77 s on 16 vCPUs (AMD EPYC).", "Together these used 2.8 vCPU-hours."]}}